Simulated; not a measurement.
{"formula": "Sr11InSb9", "space_group": "Iba2", "property": "surface energy and band edges", "of": {"face": "(1 0 1)", "terminations": ["Sr, with half a plane of Sb at 0.18 Å and Sb at 0.62 Å beneath it as cut", "half a plane of Sb, with Sr at 0.26 Å, In at 0.65 Å, Sb at 0.85 Å, Sb at 1.00 Å, Sr at 1.18 Å, Sr at 1.48 Å, SrSb at 2.09 Å, Sr at 2.30 Å, 2 Sr at 2.80 Å, SrSb at 3.00 Å, Sb at 3.30 Å, Sr at 3.79 Å, Sr at 4.08 Å, Sb at 4.33 Å, Sb at 4.59 Å, 2 Sb at 5.04 Å and Sr at 5.20 Å beneath it as cut"]}, "method": {"name": "r²SCAN+rVV10 on a slab, with HSE06 for the band edges that are marked so", "program": "dft", "known_error": "We haven't tested such a face's values against measurement."}, "notes": ["The cut isn't flat, but goes round some atoms.", "The slab's two sides differ, so its energy and stress are their means, and any pair of numbers is in the order of the terminations.", "The slab is bare and stoichiometric. A learned potential (PET-OMat) chose its cut and starting positions, from which r²SCAN+rVV10 relaxed it, with its middle held. A reconstruction may have been missed.", "The values leave out spin–orbit coupling.", "The remaining notes are on the crystal's structure and ground state.", "Without spin–orbit coupling, a narrow gap in r²SCAN+rVV10 of a compound of Sb, Te, Hg or Tl can be too wide as well as too narrow."], "caution": "Some of these results are doubtful; see the notes after them.", "structure": {"cell": {"a": 12.423, "b": 13.13, "c": 17.573}, "sites": [["Sr", "4a", 0, 0, 0], ["Sr", "8c", 0.0734, 0.2777, 0.0219], ["Sr", "8c", 0.0902, 0.2727, 0.3381], ["Sr", "8c", 0.1589, 0.1739, 0.6797], ["Sr", "8c", 0.1835, 0.4464, 0.5514], ["Sr", "8c", 0.1855, 0.442, 0.8098], ["In", "4a", 0, 0, 0.2862], ["Sb", "4b", 0, 0.5, 0.4286], ["Sb", "8c", 0.0339, 0.396, 0.1828], ["Sb", "8c", 0.1291, 0.1164, 0.1767], ["Sb", "8c", 0.1464, 0.1385, 0.8684], ["Sb", "8c", 0.1766, 0.1782, 0.4974]], "relaxed_in": "r²SCAN+rVV10", "starting_structure": "a measured one from the Crystallography Open Database", "slab": {"atoms": 126, "thickness_A": 30.4, "surface_cell": {"a": 12.6, "b": 12.6, "gamma": 117.2}}}, "values": {"mean_surface_energy_J_per_m2": 0.84, "ionisation_energy_eV": null, "electron_affinity_eV": null, "mean_tensile_surface_stress_averaged_over_directions_N_per_m": 0.5, "outer_atoms_move_out_from_slab_middle_A": [{"Sr": 0.06}, {"Sb": 0.04}]}, "ground_state": {"method": "r²SCAN+rVV10", "program": "dft", "energy_above_hull_meV_per_atom": 0, "magnetic_order": "none"}, "notes_on_the_results": {"notes": ["Once relaxed, the slab seems to have an electric field inside, which tilts its levels from one face to the other. So its levels are unreliable, and aren't given as values.", "The slab has a gap of at most 0.2 eV, because its faces have states of their own or charge passes between them. Moments or a larger reconstruction could widen the gap and lower the energy.", "The cut breaks 14.9 Sr–Sb (3.19 to 3.81 Å) and 0.7 In–Sb (2.93 Å) bonds per nm², besides 3.5 Sr–Sb (3.92 to 4.14 Å), 2.8 Sr–Sr (3.96 to 4.10 Å) and 0.7 Sr–In (3.55 Å) contacts, for the two new faces together.", "Another cut of this face gives 0.77 J/m², as the mean of its two sides."]}, "run_times": {"this_property": ["The learned potential PET-OMat, first guess at the structure, which DFT may not use (42 atoms): 10 s on 4 vCPUs (Intel Xeon).", "The learned potential PET-OMat, screening and relaxations of candidate slabs, 3 runs (at most 128 atoms): from 66 s (1 face) to 5.8 min (12 faces) on 16 vCPUs (AMD EPYC), summing to 9.4 min.", "r²SCAN+rVV10 relaxation in a fixed cell, 8 runs (cell with vacuum): from 34 s (42 atoms, 4 k-points, 6 steps) to 11 min (126 atoms, 9 k-points, 6 steps) on 16 vCPUs (AMD EPYC), summing to 31 min.", "r²SCAN+rVV10 single point, 21 runs: from 20 s (42 atoms, 12 k-points) to 7.2 min (126 atoms, 9 k-points, cell with vacuum) on 16 vCPUs (AMD EPYC), summing to 54 min.", "r²SCAN+rVV10 single point, 3 runs (126 atoms, 25 k-points, cell with vacuum): 6.5 to 14 min each on 32 vCPUs, summing to 28 min.", "r²SCAN+rVV10 single point with band energies, 4 runs: from 13 s (42 atoms, 2×2×2 k-mesh, bands at 1 k-point) to 15 min (126 atoms, 9 k-points, bands at 14 k-points, cell with vacuum) on 16 vCPUs (AMD EPYC), summing to 21 min.", "r²SCAN+rVV10 single point with band energies (126 atoms, 25 k-points, bands at 14 k-points, cell with vacuum): 15 min on 32 vCPUs (AMD EPYC).", "HSE06 single point (42 atoms, 4 k-points): 34 s on 32 vCPUs (AMD EPYC).", "HSE06 single point, 2 runs (84 atoms, 4 k-points, cell with vacuum): 10 to 11 min each on 16 vCPUs (AMD EPYC).", "Together these used 60 vCPU-hours.", "These runs were for 5 cuts of its faces together."]}}